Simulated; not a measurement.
{"formula": "Sr5Ca3Te8", "space_group": "R-3m", "property": "dielectric response", "method": {"name": "r²SCAN perturbation theory for the field, and r²SCAN+rVV10 finite displacements for the vibrations, at 0 K", "program": "dft", "known_error": "In our tests against measurements, in r²SCAN, electronic permittivities of main-group and closed-shell compounds were typically 4% too high (65 crystals), and static ones under 20 were 4% off (85, mostly measured at room temperature)."}, "notes": ["The indices and the reflectance, at normal incidence, hold well below the gap and above the vibrations, and the polarisability is by Clausius and Mossotti's relation. A single permittivity is a mean over directions, and the single index and the reflectance follow from the mean electronic permittivity. The principal indices are listed lowest first, and the birefringence is their spread.", "Tensors have x along a and y in the plane of a and b, and a Born tensor is that of the atom at its site's listed position, with a row for each direction of the field. An element's sites are numbered in the structure's order.", "The listed frequencies are harmonic, at Γ and transverse, with each degenerate set given once. Stability away from Γ wasn't calculated.", "The values leave out spin–orbit coupling.", "The remaining notes are on the crystal's structure and ground state.", "The gap in r²SCAN+rVV10 is typically 20 to 30% too narrow, by our tests.", "With spin–orbit coupling a gap in r²SCAN+rVV10 is usually too narrow, so it needn't be nearer the real one than the gap without."], "structure": {"cell": {"a": 9.26, "c": 22.692}, "sites": [["Sr", "3a", 0, 0, 0], ["Sr", "3b", 0, 0, 0.5], ["Sr", "9d", 0.5, 0, 0.5], ["Ca", "9e", 0.5, 0, 0], ["Te", "6c", 0, 0, 0.2542], ["Te", "18h", 0.1638, 0.8362, 0.5862]], "relaxed_in": "r²SCAN+rVV10", "starting_structure": "a calculated one from the Alexandria database"}, "values": {"static_permittivity": 10.7, "electronic_permittivity": 5.58, "ionic_permittivity": 5.11, "refractive_index": 2.36, "principal_refractive_indices": [2.362, 2.362, 2.363], "birefringence": 0.001, "reflectance_below_the_gap": 0.164, "electronic_polarisability_Å3_per_formula_unit": 81.0, "static_permittivity_tensor": [[10.7, 0, 0], [0, 10.7, 0], [0, 0, 10.7]], "electronic_permittivity_tensor": [[5.58, 0, 0], [0, 5.58, 0], [0, 0, 5.59]], "born_charges_e": [{"site": "Sr1", "mean": 2.32, "tensor": [[2.38, 0, 0], [0, 2.38, 0], [0, 0, 2.19]]}, {"site": "Sr2", "mean": 2.32, "tensor": [[2.26, 0, 0], [0, 2.26, 0], [0, 0, 2.45]]}, {"site": "Sr3", "mean": 2.39, "tensor": [[2.4, 0, 0], [0, 2.31, 0.02], [0, 0.02, 2.48]]}, {"site": "Ca", "mean": 2.36, "tensor": [[2.36, 0, 0], [0, 2.44, -0.04], [0, -0.04, 2.27]]}, {"site": "Te1", "mean": -2.37}, {"site": "Te2", "mean": -2.36, "tensor": [[-2.34, -0.03, 0.04], [-0.03, -2.37, -0.02], [0.04, -0.02, -2.36]]}], "infrared_active_frequencies_cm-1": [51, 52, 53, 77, 78, 106, 107, 107, 110, 129, 133, 135, 141, 143, 146, 150, 185, 185, 193], "permittivity_that_each_adds": [0.01, 0.01, 0.0, 0.01, 0.0, 0.61, 0.11, 0.01, 0.01, 1.09, 0.57, 0.24, 0.77, 0.08, 1.34, 0.02, 0.1, 0.06, 0.06], "other_optical_frequencies_cm-1": [53, 84, 84, 85, 86, 99, 108, 109, 110, 118, 147], "highest_polar_longitudinal_frequency_cm-1": 206}, "ground_state": {"method": "r²SCAN+rVV10", "program": "dft", "energy_above_hull_meV_per_atom": 9, "magnetic_order": "none"}, "notes_on_the_results": {"notes": ["Of the 5.11 that the ions add to the mean permittivity, 1.34 comes from the vibration at 146 cm⁻¹ (kinetic energy 76% Ca and 19% Te), 1.09 from that at 129 cm⁻¹ (62% Sr and 29% Te) and 0.77 from that at 141 cm⁻¹ (51% Sr and 39% Te). The lowest vibration that adds 0.1 or more is at 106 cm⁻¹ (76% Sr, 13% Te and 11% Ca), and adds 0.61. The polar vibrations' mean frequency, weighted by what each adds and taken over inverse squares, is 133 cm⁻¹.", "The lowest optical vibration's kinetic energy is 62% Te and 35% Sr, and the highest one's 84% Ca and 15% Sr.", "The structure's symmetry forbids piezoelectricity."]}, "run_times": {"this_property": ["r²SCAN+rVV10 finite-difference Γ-point phonons with their ground state (16 atoms, 3×3×3 k-mesh): 74 s on 16 vCPUs (Intel Xeon).", "r²SCAN DFPT permittivity and Born charges with their ground state (16 atoms, 3×3×3 k-mesh, further k-points of its own for the field's response): 48 s on 16 vCPUs (AMD EPYC).", "Together these used 33 vCPU-minutes."]}}